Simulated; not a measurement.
{"formula": "Ba3RuO6", "space_group": "P2_1/c", "property": "band gap", "method": {"name": "HSE06, without phonons or spin–orbit coupling", "program": "dft", "known_error": "In our one test on a magnet of a 4d or 5d metal HSE06's gap was about 2 eV wider than the measured one, and in 44 magnetic insulators of 3d metals it missed by 0.7 eV on average."}, "notes": ["Whether the gap is direct is judged in the zone of the magnetic cell, which is twice as large as the crystal's primitive cell and folds its bands.", "The remaining notes are on the crystal's structure and ground state.", "r²SCAN can choose the wrong magnetic order, or give one to a crystal that really has none."], "caution": "Some of these results are doubtful; see the notes after them.", "structure": {"cell": {"a": 6.272, "b": 6.115, "c": 10.46, "beta": 123.67}, "sites": [["Ba", "2a", 0, 0, 0], ["Ba", "4e", 0.2732, 0.0251, 0.7568], ["Ru", "2d", 0.5, 0, 0.5], ["O", "4e", 0.2069, 0.0136, 0.294], ["O", "4e", 0.324, 0.7034, 0.0553], ["O", "4e", 0.3666, 0.2403, 0.553]], "relaxed_in": "r²SCAN", "starting_structure": "a calculated one from the Alexandria database"}, "values": {"band_gap_eV": 1.36, "gap_type": "direct", "least_direct_gap_eV": 1.36}, "ground_state": {"method": "r²SCAN", "program": "dft", "energy_above_hull_meV_per_atom": 57, "band_gap_eV": 0.14, "magnetic_order": "antiferromagnetic"}, "notes_on_the_results": {"notes": ["HSE06 can hold up moments and open a false gap in a compound of a 4d or 5d metal that is really a metal, as many ruthenates and molybdates are.", "The remaining notes are on the crystal's structure and ground state.", "The ground state leaves out spin–orbit coupling, which is strong on Ru, and can change or remove the moments, and with them the order and any gap."]}, "run_times": {"this_property": ["HSE06 single point with band energies (40 atoms, 12 k-points, bands at 5 k-points, spin-polarised): 98 s on 32 vCPUs (AMD EPYC)."]}}